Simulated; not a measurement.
{"formula": "CoPt3", "space_group": "Pm-3m", "property": "relaxed structure and ground state", "method": {"name": "PBE", "program": "dft", "in_general": "The crystal is relaxed with density functional theory in a plane-wave PAW code, using PBE, a GGA functional, with spin. DFT starts from a learned potential's guess (PET-MAD or PET-OMat) where that lies near the starting structure, and from the starting structure too where the guess goes far. A few collinear magnetic orders are tried wherever a moment survives, and the relaxation keeps the starting symmetry unless such an order lowers it. All this is at 0 K, for perfectly ordered crystals, without zero-point energy, spin–orbit coupling, a Hubbard U or long-range dispersion forces."}, "values": {"volume_Å3_per_atom": 14.67, "density_g_per_cm3": 18.23, "formation_energy_eV_per_atom": -0.06, "band_gap_eV": 0.0, "magnetic_order": "antiferromagnetic", "net_spin_moment_μB_per_formula_unit": 0.0, "largest_atomic_spin_moment_μB": 2.12}, "structure": {"cell": {"a": 3.886}, "sites": [["Co", "1a", 0, 0, 0], ["Pt", "3c", 0, 0.5, 0.5]], "relaxed_in": "PBE", "starting_structure": "a measured one from the Crystallography Open Database", "before_relaxation": {"space_group": "Pm-3m", "cell": {"a": 3.831}, "sites": [["Co", "1a", 0, 0, 0], ["Pt", "3c", 0, 0.5, 0.5]]}}, "measured": ["Measured at an unlisted temperature: a = 3.831 Å (Geisler and Martin, Journal of Applied Physics 23, 375, 1952; COD 1524398). The relaxed volume is 4.4% larger."], "notes_on_the_results": {"notes": ["Relaxed CoPt₃: space group Pm-3m, 4 atoms in the primitive cell, 14.67 Å³ per atom, 18.23 g/cm³", "Neighbours: Co has 12 Pt at 2.75 Å [cuboctahedron]. Pt has 4 Co at 2.75 Å and 8 Pt at 2.75 Å [cuboctahedron]. The shortest Co–Co distance is 3.89 Å.", "Formation energy: −0.060 eV per atom, from ferromagnetic hcp Co (space group P6_3/mmc) and fcc Pt (space group Fm-3m).", "Magnetism: undecided, since the lowest states are too close to rank with confidence. One has a net moment of 2.9 μB per formula unit, and the results here are for another, which is antiferromagnetic, with no net moment. Spins are opposed in 1/3 of the Co–Co pairs at 3.89 Å and in 2/3 at 5.50 Å. The spins form alternating (100) layers, 3.9 Å apart. The moments within atomic spheres, whose radii are about 0.4 of each atom's shortest bond and so grow with it, are Co ±2.12; Pt ±0.11 and 0.00 μB.", "This is the lowest state found from seven collinear starts. On the structure relaxed from parallel spins, rougher runs with fewer k-points give the states these energies in meV per Co, by the share of Co–Co pairs that are opposed: this order (1/3 at 3.88 Å and 2/3 at 5.49 Å), −1.7; parallel, 0; 1/3 at 3.88 Å and half at 5.49 Å, +32; all at 3.88 Å and none at 5.49 Å, +32. With each relaxed and with the full k-points, this state lies 2.8 meV per Co below parallel spins. The list leaves out further states, from +47 up.", "This order strains the crystal by up to 0.4%, which is averaged out in the structure above.", "Band gap (PBE): none, so it is a metal. The density of states at the Fermi level, averaged over about 0.1 eV, is 1.34 per eV per atom."]}, "run_times": {"this_calculation": ["PBE single point, 11 runs: from 4 s (4 atoms, 9×9×9 k-mesh, light settings) to 35 s (16 atoms, 216 k-points, spin-polarised, light settings) on 4 vCPUs (Intel Xeon), summing to 2.1 min.", "PBE relaxation, 3 runs (spin-polarised): from 10 s (4 atoms, 686 k-points, 4 steps) to 16 s (8 atoms, 300 k-points, 5 steps) on 4 vCPUs (Intel Xeon), summing to 40 s.", "PBE single point (4 atoms, 9×9×9 k-mesh, spin-polarised, light settings): 4 s on 4 vCPUs (Intel Xeon).", "PBE single point with band energies (8 atoms, 1,728 k-points, bands at 175 k-points, spin-polarised): 17 s on 16 vCPUs (Intel Xeon).", "Together these used 16 vCPU-minutes."]}}